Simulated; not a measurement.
{"step": "Cu(Cp)* → Cu* + (Cp)*", "abbreviations": {"Cp": "cyclopentadienyl, C5H5"}, "face": "θ-CuAl₂(001)", "about": "Part of a network of reactions for the thermal atomic layer deposition of CuAl2 on itself. The slab was cut from the crystal at rev-vdW-DF2's lattice (a = 6.044, c = 4.870 Å), and is 7.1 Å thick, with its lowest 55% of atoms held and Al outermost. In rev-vdW-DF2 it had the lowest surface energy of 29 endings of 9 low-index faces that aren't polar, each in its smallest cell, at chemical potentials midway between those of the film's equilibria with its two neighbouring solids. In rev-vdW-DF2's tests of this slab with Cl, CO and an adatom, a finer k-mesh than the energies' moved an energy of adsorption by up to 0.07 eV (5.8%), a wider cell (where the site was the same) by 0.02 eV (1.8%), and more held layers by 0.10 eV (8.0%), where the percentages are of those energies' mean size. The film is taken to be this form of the crystal, though it may grow in another, or be amorphous.", "method": "Plane-wave PAW DFT in our DFT code. rev-vdW-DF2 made the structures and vibrations, from starts that learned potentials proposed, and r²SCAN+rVV10, optB88-vdW and RPBE are single points on those structures. optB88-vdW is close kin to rev-vdW-DF2, so their agreement shows little, and RPBE has no dispersion, so it binds large fragments too weakly. A star marks what is adsorbed. Each fragment is alone in its cell on a clean face, where a film that grows is crowded and rough. Energies are electronic, with no zero-point energy unless they say so. The slab is Al64Cu24, with its lowest 48 atoms held, in a cell of 1.46 nm² by 25 Å, with a dipole correction. Its k-mesh is 3×3 for structures and 3×3 for energies, which are extrapolated from a Gaussian smearing of 0.2 eV. Each energy had a search for lower electronic states. rev-vdW-DF2's also tested for a magnet, and the other methods have spin only where it found one. Wavenumbers are with the slab held still, so by the reduced mass the stretch of a bond to one of its atoms is too low, by up to about half where that atom is much the lighter. Reactants and products are each at their lowest found, and apart, from runs that aren't among those timed here. Atoms count as bonded within 1.22 times the sum of their covalent radii plus 0.1 Å, and hollows of different stacking aren't told apart.", "search": "The learned potential PET-MAD began 64 scans, and refined the lowest, which it also tried at 24 other places. Another learned potential climbed from 32 copies of the lowest tops. DFT tried 3 of the lowest paths, and a lower one may exist. Moves between sites and conformers are taken to be faster than the step. One calculator jumped between all these structures, which is the likely cause of any warning on its trajectory's energy.", "known_errors": ["Against 15 barriers of small molecules on Ru, Rh, Ir and NiAl, derived from measurements (three are those of functionals that match molecular beams, one of them RPBE), the mean absolute error was 0.41 eV (46% of the mean size) in rev-vdW-DF2, 0.50 (55%) in r²SCAN+rVV10, 0.35 (39%) in optB88-vdW and 0.16 (18%) in RPBE. On average rev-vdW-DF2 put the 7 from the gas 0.56 eV (77%) too low, the 5 splittings on the surface 0.29 eV (31%) too low and the 3 recombinations 0.28 eV (22%) too high. In rev-vdW-DF2, 29 differences between them of over 0.2 eV (0.87 on average) were 58% off, and 86% had the right sign. So rev-vdW-DF2 missed our pass mark (0.2 eV and 25%, with differences under 50% off and 85% right in sign). RPBE met it. Trends between faces are barely tested. No measured case had a halogen, a precursor or a large ligand, or was on Mo or a silicide.", "In all 26 whole reactions that were checked against tabulated enthalpies (of metal halides, carbonyls and RuO₄), all four methods put the way from the gaseous precursor to the film too far uphill, by a mean 1.6 to 1.9 eV a molecule (47% to 57% of the mean size). Their spread doesn't show this error, and how it's shared among the steps is unknown.", "A random 162 steps were searched again on PET-MAD alone, about three times as hard and from another seed. In rev-vdW-DF2 its top was over 0.1 eV lower (about 14% of a typical barrier) in 24, and that much higher in 11. Only 10 of the lower ones were converged saddles that lead to the products, and those were at most 0.5 eV lower.", "As a test of the program alone, VASP made r²SCAN+rVV10 single points on the same structures for 1099 steps of smaller fragments without spin. Its barriers differed from our DFT code's by a mean 0.004 eV (0.6% of their mean size), and by at most 0.03."], "outcome": "The top is a saddle that was converged on DFT's forces, with a negative curvature along its mode. DFT relaxations from its two sides gave the structures before and after it. Those could stop at 0.05 eV/Å, so either may be a shelf and no true minimum.", "top_above_the_reactants_eV": {"rev-vdW-DF2": 0.39, "r²SCAN+rVV10": 0.45, "optB88-vdW": 0.37, "RPBE": 0.62, "range": "0.25 eV, 55% of their mean size (0.08 eV without RPBE)"}, "reaction_energy_eV": {"rev-vdW-DF2": 0.07, "r²SCAN+rVV10": 0.15, "optB88-vdW": 0.04, "RPBE": 0.34, "range": "0.30 eV, 200% of their mean size (0.11 eV without RPBE)", "signs": "agree"}, "rates": {"about": "By transition-state theory, at kT/h over the highest in free energy of the top and the two sides, with no tunnelling, diffusion or count of equivalent paths. Where two fragments meet, a constant is per site, and is to be multiplied by both coverages. The adsorbate's atoms vibrate harmonically on a rigid slab, with imaginary modes and those under 50 cm⁻¹ raised to that, which understates the entropy of what is loosely bound.", "°C": [200, 300, 400], "forward": {"rev-vdW-DF2_zero_point_change_to_the_top_eV": -0.04, "rev-vdW-DF2_prefactor_over_the_top_at_300_°C_per_s": "1.1e+12", "log10_rate_constant_per_s": {"rev-vdW-DF2": [8.2, 8.9, 9.4], "r²SCAN+rVV10": [7.6, 8.4, 9.0], "optB88-vdW": [8.5, 9.1, 9.6], "RPBE": [5.8, 6.9, 7.7], "range": [2.7, 2.2, 1.9], "range_without_RPBE": [0.9, 0.7, 0.6]}}, "backward": {"rev-vdW-DF2_zero_point_change_to_the_top_eV": -0.02, "rev-vdW-DF2_prefactor_over_the_top_at_300_°C_per_s": "1.6e+12", "log10_rate_constant_per_s": {"rev-vdW-DF2": [9.0, 9.5, 9.9], "r²SCAN+rVV10": [9.1, 9.7, 10.1], "optB88-vdW": [8.8, 9.4, 9.8], "RPBE": [9.4, 9.9, 10.3], "range": [0.6, 0.5, 0.5], "range_without_RPBE": [0.3, 0.3, 0.3]}}}, "in_rev-vdW-DF2": {"apart": {"Cu(Cp)*": "Cu to 3 Al", "Cu*": "Cu to 4 Al and 2 Cu", "(Cp)*": "C to 1 Al"}, "along_the_path": {"before": {"eV_against_the_top_on_the_structures_mesh": -0.02, "parting_Cu1–C10_Å": 2.26, "bonded": "Cu to 3 Al and 1 Cu; C to 1 Al"}, "top": {"eV_against_the_top_on_the_structures_mesh": 0.0, "parting_Cu1–C10_Å": 2.53, "bonded": "Cu to 3 Al and 2 Cu; C to 1 Al"}, "after": {"eV_against_the_top_on_the_structures_mesh": -0.29, "parting_Cu1–C10_Å": 3.77, "bonded": "Cu to 4 Al and 2 Cu; C to 1 Al (×2)"}}, "at_the_top": {"bonds_to_the_slab_Å": {"Cu1–Al(s)": [2.35, 2.38, 2.41], "Cu1–Cu(s)": [2.64, 2.8], "C6–Al(s)": [2.21]}, "own_bonds_Å": {"C2–C4": 1.39, "C4–C6": 1.46, "C6–C8": 1.45, "C2–C10": 1.43, "C8–C10": 1.4}, "bader_charge_e": -1.51, "bader_charges_e": {"Cu1": -0.86, "C2": -0.05, "C4": -0.14, "C6": -0.44, "C8": -0.08, "C10": -0.11}, "work_function_eV": {"clean": 4.06, "with_it": 3.92}, "d_band_centre_of_the_bonded_atoms_when_clean_eV": -3.8, "largest_move_of_a_slab_atom_Å": 0.81, "wavenumbers_cm-1": "8 67 72 96 125 140 186 211 216 563 597 711 729 735 804 810 838 859 966 984 1038 1049 1091 1230 1293 1351 1389 1445 3041 3083 3088 3116 3120", "structure_Å": "Cu1 0.00 0.00 0.79; C2 2.18 -1.64 3.02; H3 3.15 -1.19 3.21; C4 1.93 -2.99 2.79; H5 2.63 -3.81 2.93; C6 0.50 -3.16 2.53; H7 -0.02 -4.06 2.86; C8 -0.09 -1.86 2.71; H9 -1.16 -1.65 2.73; C10 0.93 -0.93 2.95; H11 0.80 0.13 3.20; Cu(s) 1.90 1.19 -0.89; Cu(s) -0.95 -1.76 -0.94; Al(s) -2.26 0.21 0.09; Al(s) -0.24 2.28 0.05; Al(s) 1.69 -1.25 -0.25; Al(s) 0.16 -3.63 0.39"}}, "doubts": ["Some of these results are doubtful; see the notes after them."], "notes_on_the_results": {"doubts": ["Cu* moves distant atoms of the slab by up to 0.63 Å, so its energy may include a change of the face itself.", "On a rigid slab the saddle has no imaginary mode, so its lowest one is left out of the rates.", "The top moves an atom of the slab by 0.81 Å, so it doesn't simply lie on the face as that was cut."]}, "run_times": ["a search for a fragment's poses with the learned potential PET-MAD (99 atoms): 924 s on 16 vCPUs (Intel Xeon).", "a search for a step's saddles with the learned potential PET-MAD (99 atoms): 2,065 s on 16 vCPUs (AMD EPYC).", "rev-vdW-DF2 search for a saddle and its ends in our DFT code, with the learned potential PET-MAD choosing the steps, 2 runs (99 atoms): 571 to 1,141 s each on 16 vCPUs (AMD EPYC).", "rev-vdW-DF2 relaxation of a slab in our DFT code (88 atoms): 45 s on 16 vCPUs (AMD EPYC).", "rev-vdW-DF2 single point on a slab in our DFT code, with a search for lower electronic states, 3 runs (88 to 99 atoms): 29 to 243 s each on 16 vCPUs (AMD EPYC).", "r²SCAN+rVV10 single point on a slab in our DFT code, with a search for lower electronic states, 2 runs (88 to 99 atoms): 112 to 135 s each on 16 vCPUs (AMD EPYC).", "optB88-vdW single point on a slab in our DFT code, with a search for lower electronic states, 2 runs (88 to 99 atoms): 32 to 55 s each on 16 vCPUs (AMD EPYC).", "RPBE single point on a slab in our DFT code, with a search for lower electronic states, 2 runs (88 to 99 atoms): 34 to 51 s each on 16 vCPUs (AMD EPYC).", "searches for saddles and their ends with a learned potential, and not DFT (99 atoms): 21 s on one shared H100.", "rev-vdW-DF2 force constants of an adsorbate by finite differences in our DFT code, 2 runs (99 atoms): 850 to 1,077 s each on 16 vCPUs (AMD EPYC, Intel Xeon)."]}